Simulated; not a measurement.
{"formula": "Ra4LuMn3O12", "space_group": "R-3m", "property": "orbital make-up of the electronic states", "method": {"name": "r²SCAN+U (U = 1.7 eV on Mn), with Löwdin's projections of the states", "program": "our DFT code", "known_error": "In our tests on eleven compounds of Cr to Ni, VASP's U, which acts on other orbitals than our DFT code's, gave the d states 1 to 9 points more of the valence edge, in one made the lowest empty state another band's, and moved the d states' centre up by up to 0.4 eV and the anion's p down by up to 0.6 in the five where those were compared, while another choice of orbitals often changes a share by 10 to 60% of itself."}, "notes": ["Our DFT code projects the states on free atoms' orbitals, made orthogonal by Löwdin's method, and our own script averages over energy, so counts and shares are approximate.", "A shell's centre is the mean energy of the middle 80% of its filled states, over all its element's atoms, and its marks are the means around their 10% and 90% points. Its count includes its share of the bonds, so a formally empty shell has one too.", "What a shell has below the lowest energy that is counted, as in the 2s bands of N, O and F, is left out, so its count can be short.", "Energies are from the Fermi level, and states are counted down to −12 eV. A shell may have gaps between its marks, so its centre is a mean and needn't be a level. Weight in a distant band can pull a mark far out, and the centre too.", "The U lowers the filled states of the shell that it acts on and raises the empty ones, so these figures depend on its size.", "Densities of states are of both spins, and are converged to about 5%, except beside narrow peaks and in dips. Those at the Fermi level are averaged over about 0.1 eV, so beside a steep edge they take in its tail.", "The rest of the states lies in shells that aren't named, such as most elements' outer s, or in no orbital, as between the atoms. Most metals' empty p shells aren't projected on, so their neighbours' counts and shares take in part of that weight.", "The empty d shell of Ra is projected on for the shares, and not for the counts.", "The d shells of Ra and Lu are wide enough to take in part of the neighbours' states, so their weight in the filled states and at the Fermi level can be too high.", "r²SCAN puts Lu's filled 4f levels too high, so their centre is too shallow.", "These states are calculated without spin–orbit coupling, which would split Lu 4f.", "The remaining notes are on the crystal's structure and ground state.", "Nearly all the compounds of Ra from which the hull is built are copies of like elements' compounds, so a missing competing phase is likelier than usual.", "r²SCAN+U can choose the wrong magnetic order, or give one to a crystal that really has none."], "caution": "The crystal's structure or ground state is in some doubt; see the notes after the results.", "values": {"filled_shells": {"Lu 5d": {"electrons_per_atom": 1.4, "centre_eV": -2.71, "lower_mark_eV": -7.0, "upper_mark_eV": -1.0}, "Lu 4f": {"electrons_per_atom": 13.9, "centre_eV": -2.01, "lower_mark_eV": -2.5, "upper_mark_eV": -1.4}, "Mn 3d": {"electrons_per_atom": 4.8, "centre_eV": -3.57, "lower_mark_eV": -5.2, "upper_mark_eV": -0.9}, "O 2p": {"electrons_per_atom": 5.1, "centre_eV": -2.0, "lower_mark_eV": -4.3, "upper_mark_eV": -0.4}}, "states_at_the_fermi_level_per_eV_per_atom": 0.5, "mean_states_per_eV_per_atom_in_ranges_from_the_fermi_level": {"−1.5 to 0 eV": 1.05, "−0.3 to 0 eV": 0.92, "0 to 0.3 eV": 0.18, "0 to 1.5 eV": 0.036}, "shares_at_the_fermi_level_percent": {"O 2p": 77, "Mn 3d": 16, "Lu 4f": 2, "Ra 6d": 2, "the rest": 3}, "states_at_the_fermi_level_per_eV_per_atom_of_its_element": {"Ra 6d": 0.042, "Lu 5d": 0.038, "Lu 4f": 0.18, "Mn 3d": 0.52, "O 2p": 0.65}}, "structure": {"cell": {"a": 5.883, "c": 28.521}, "sites": [["Ra", "6c", 0, 0, 0.1297], ["Ra", "6c", 0, 0, 0.2852], ["Lu", "3a", 0, 0, 0], ["Mn", "3b", 0, 0, 0.5], ["Mn", "6c", 0, 0, 0.4101], ["O", "18h", 0.1427, 0.8573, 0.4573], ["O", "18h", 0.1563, 0.8437, 0.6232]], "relaxed_in": "r²SCAN+U (U = 1.7 eV on Mn)", "starting_structure": "a guess, made by putting other elements into another crystal's structure, with its cell estimated from like compounds, by learned potentials and a fit to DFT's volumes"}, "ground_state": {"method": "r²SCAN+U", "program": "our DFT code", "energy_above_hull_meV_per_atom": 1, "magnetic_order": "ferromagnetic", "kind_of_order_is_decided_in_this_method": false}, "notes_on_the_results": {"notes": ["Within 1.5 eV of the Fermi level the density of states, per eV and atom and averaged over about 0.1 eV, is highest (1.53) at −0.50 eV. It stays above half of that from −1.18 to −0.08 eV. Within 1.5 eV of the Fermi level it is lowest (0.000) at +1.45 eV.", "The remaining notes are on the crystal's structure and ground state.", "The magnetic order is undecided, since the lowest states are too close to rank with confidence.", "The electrons with a U may settle in several states, and this is the lowest that a search found in this cell.", "The ground state's Fermi level lies about 0.2 eV below a gap of about 2.4 eV, with 1 hole between them for every 20 atoms. A functional without exact exchange, or a high symmetry, can spread out a carrier that the real crystal traps.", "The crystal comes out as a metal with its U, which suits insulators: a U favours moments, and an order of charges or orbitals that would open a gap can be missed."]}, "run_times": {"this_property": ["Our DFT code, r²SCAN+U single point with density of states, 2 runs (20 atoms, 7×7×7 k-mesh, 13×13×13 k-mesh for the density of states, spin-polarised): 3.4 to 7.9 min each on 16 vCPUs (Intel Xeon).", "Of these, the runs added for the analysis of the shells (methods run: r²SCAN+U) used 2.1 vCPU-hours.", "Of these, the runs added for the analysis of the Fermi level (methods run: r²SCAN+U) used 54 vCPU-minutes.", "A calculation may also rest on runs that weren't added for it."]}}